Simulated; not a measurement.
{"formula": "KMn(CO3)F", "space_group": "P-6c2", "property": "lattice thermal conductivity", "of": {"temperature_K": 300}, "method": {"name": "the phonons' Boltzmann equation with three-phonon, four-phonon and isotope scattering but none by spins, and wave-like tunnelling between branches, on forces from r²SCAN+U", "program": "The DFT code, phono3py 4.13 and FourPhonon 1.3, with our own scripts for the force constants", "known_error": "In our tests near 300 K, some in PBEsol, crystals that were too anharmonic for this method or had imaginary modes came out at 0.3 to 4 times the measured value."}, "notes": ["The crystal is taken as perfectly ordered, and any mixing of its elements on one kind of site, as in a solid solution, would usually lower the conductivity, and greatly if their masses differ widely.", "Wavevectors q are in the reciprocal axes of the conventional cell.", "The remaining notes are on the crystal's structure and ground state.", "In our tests on oxides of divalent Mn or Ni, the gap in r²SCAN with a U was mostly too narrow, by up to 1.8 eV.", "r²SCAN+U can choose the wrong magnetic order, or give one to a crystal that really has none."], "caution": "Some of these results are doubtful; see the notes after them.", "values": {"conductivity_W_per_m_K": null}, "structure": {"cell": {"a": 5.118, "c": 8.456}, "sites": [["K", "2a", 0, 0, 0], ["Mn", "2d", "1/3", "2/3", 0.25], ["C", "2f", "2/3", "1/3", 0.25], ["O", "6k", 0.3949, 0.1094, 0.25], ["F", "2c", "1/3", "2/3", 0]], "relaxed_in": "r²SCAN+U (U = 1.7 eV on Mn)", "starting_structure": "a calculated one from the Open Quantum Materials Database"}, "ground_state": {"method": "r²SCAN+U", "program": "dft", "energy_above_hull_meV_per_atom": 0, "magnetic_order": "antiferromagnetic"}, "notes_on_the_results": {"notes": ["The conductivity isn't settled, since the calculation gives its phonons a mean width of 13.4% of their frequencies, which is too wide for the method, whose limit is 8%. That width may be the method's error, since the crystal has stiff bonds, with phonons up to 1532 cm⁻¹, and where such bonds swing, as in a molecular ion, this method can overstate four-phonon scattering. Without four-phonon scattering, whose calculated rates are unsure once they are so high, the mean width would be 6.5%. The fitted force constants give no imaginary phonon.", "The solution itself came to 1.00 W/(m K), as a mean over directions. That and the figures below may be far off, and count as no values. In our tests, crystals that were too anharmonic mostly came out at 0.4 to 0.9 times their measured conductivities, but CuI at 4 times. The force constants were fitted to the forces in 46 randomly displaced supercells, with Born charges found by perturbation theory with PBEsol+U, on the crystal as relaxed in that, with a U of 3.9 eV on Mn.", "By direction, the solution came to 0.74 W/(m K) in the plane of a and b, and 1.51 along c.", "The forces are those of the antiferromagnetic state that was calculated, at 0 K. Its spins then have less symmetry than the crystal, so the fit averages the force constants over their domains, and misses the harmonic forces by 0.5%. Heat that the spins carry is left out, and so is their scattering of phonons. That scattering would lower the lattice's part, above all where the spins are disordered. In our test at 300 K, MnF₂, MnO and MnTe, and NiO and Fe₂O₃ with a U, came out at 0.7 to 1.4 times their measured conductivities, but Cr₂O₃ at 3.4 times.", "The heat capacity is 2.19 MJ/(m³ K). In displacements as large as classical thermal motion's, the cubic forces are 15% of the harmonic ones. The strongest bonds set that figure, which says little of a loosely held atom. Over all the modes, most of which carry little heat, the phonons' widths are on average 13.4% of their frequencies, and would be 6.5% without four-phonon scattering. Four-phonon collisions make 37% of the scattering of those that carry the heat.", "Half of the heat is carried by phonons below 64 cm⁻¹, and nine tenths below 260, in a spectrum that reaches 1532 and whose widest gap runs from 1092 to 1438. Half is carried by free paths of over 1.9 nm, in modes that hold 1.5% of the heat capacity. Half is carried by phonons that are faster than 2.4 km/s, and half by those that live longer than 0.76 ps. These medians follow whichever modes still carry the heat, so more scattering can raise them. Those figures are of the mean over directions. In the worst one, half of the heat is carried by modes that hold 0.37% of the heat capacity, and the carriers' velocities have a median component that way of 1.8 km/s, and their lifetimes a median of 1.9 ps. In the best, those are 1.7%, 2.2 km/s and 0.50 ps.", "By frequency, in steps of 50 cm⁻¹ from zero, the shares of the heat are 45, 15, 11, 9, 7, 5, 2 and 1%, with 4% above 400. By branch, counted from the lowest at each wavevector, the first 6 carry 15, 16, 20, 2, 5 and 2%, and the other 36 together 40%.", "These are the 8 modes with the largest shares of the heat on this mesh of 567 wavevectors, each with its number of equivalent wavevectors, its frequency, speed and lifetime, and their joint share: branch 3 at q = (1/9, 0, 1/7), ×12, 49 cm⁻¹, 4.4 km/s, 2.5 ps, 6.2%; branch 3 at q = (0, 0, 1/7), ×2, 33 cm⁻¹, 5.7 km/s, 9.9 ps, 5.7%; branch 2 at q = (1/9, 0, 1/7), ×12, 30 cm⁻¹, 2.9 km/s, 5.2 ps, 5.7%; branch 3 at q = (1/9, 0, 0), ×6, 41 cm⁻¹, 4.4 km/s, 3.2 ps, 5.0%; branch 1 at q = (1/9, 0, 1/7), ×12, 25 cm⁻¹, 2.4 km/s, 3.8 ps, 2.9%; branch 2 at q = (1/9, 0, 0), ×6, 21 cm⁻¹, 2.5 km/s, 5.0 ps, 2.6%; branch 1 at q = (1/9, 0, 0), ×6, 20 cm⁻¹, 2.3 km/s, 5.8 ps, 2.5%; branch 1 at q = (0, 0, 1/7), ×2, 14 cm⁻¹, 2.4 km/s, 18 ps, 1.9%. The modes nearest Γ also stand for the longer waves that the mesh misses, so their shares, and those of the lowest frequencies, depend on the mesh. The four-phonon rates are sampled at random, so the lifetime and share of a mode that is scattered mostly that way can be far off.", "It would be 46% higher without four-phonon scattering, the same with one isotope of each element, and the same by relaxation times, which treat every collision as resisting the flow. Tunnelling between modes gives 43% of it, or 0.43 W/(m K), which is left out of the shares of the heat above. Our own correction for the longest sound waves, which phono3py's mesh samples poorly, gives 7% of the conductivity. In grains of 100 nm, whose walls scatter every phonon, it is 0.95 W/(m K), or 95% as much. That includes 0.43 W/(m K) of tunnelling, which was calculated again with the walls' scattering added to the modes' widths. Of the heat in those grains, tunnelling aside, half is carried below 72 cm⁻¹ and nine tenths below 268, and the lowest three branches carry 48%. With tunnelling, the conductivity within such a grain is 0.71 W/(m K) along a, 0.71 along b and 1.42 along c. Tunnelling isn't calculated again for the mean values without four-phonon scattering and with one isotope of each element, but is held at 0.43 W/(m K).", "By the fitted force constants, the lowest optical mode at Γ is 89 cm⁻¹, moving the atoms mostly perpendicular to c, with 51% of its kinetic energy on Mn and 39% on O; and the lowest mode of the waves that double the cell, at M, is 47 cm⁻¹, moving the atoms mostly perpendicular to c, with 39% of its kinetic energy on Mn, 29% on O and 26% on F. A mode can be low because its atoms are heavy, so these shares needn't show which atom is held most loosely.", "At 300 K its phonons are strongly damped. Heat then also shifts their frequencies, which is left out, and can change the value by a third or more. The widths and the four-phonon share may be too high, and the conductivity too low, since the crystal has stiff bonds, with phonons up to 1532 cm⁻¹, and where such bonds swing, as in a molecular ion, this method can overstate four-phonon scattering.", "A separate calculation of its harmonic spectrum, by frozen waves, found no imaginary mode at its own wavevectors."]}, "run_times": {"this_property": ["Drawing of randomly displaced supercells: 2 s on 4 vCPUs (AMD EPYC).", "r²SCAN+U single point, 50 runs (spin-polarised): from 16 s (84 atoms, 4 k-points) to 48 s (140 atoms, 4 k-points) on 16 vCPUs, summing to 23 min.", "PBEsol+U single point (28 atoms, 24 k-points, spin-polarised): 20 s on 4 vCPUs (AMD EPYC).", "PBEsol+U single point (28 atoms, 90 k-points, spin-polarised): 17 s on 16 vCPUs (AMD EPYC).", "PBEsol+U relaxation (28 atoms, 24 k-points, spin-polarised, 5 steps): 13 s on 16 vCPUs (AMD EPYC).", "PBEsol+U single point with band energies, 2 runs (28 atoms, 90 k-points, spin-polarised): 20 s (bands at 15 k-points) and 36 s (bands at 55 k-points) on 16 vCPUs (AMD EPYC).", "PBEsol+U DFPT permittivity and Born charges with their ground state (28 atoms, 24 k-points, further k-points of its own for the field's response, spin-polarised): 30 s on 16 vCPUs (AMD EPYC).", "phono3py and FourPhonon, phonon Boltzmann transport with three-phonon scattering and randomly sampled four-phonon processes, after a fit of force constants to given forces (14 atoms, 567 three-phonon q-points): 2.4 min on 16 vCPUs (AMD EPYC).", "Together these used 7.3 vCPU-hours."]}}